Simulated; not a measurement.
{"property": "XPS core-level shifts at a defect", "host": "crystalline InGaZnO₄, with Ga and Zn ordered in rows", "formula": "InGaZnO4", "space_group": "P2/m", "defect": "W on a site of In next to Zn on a site of Ga", "symbol": "W_In–Zn_Ga(+2)", "charge": 2, "series": ["Core-level shifts of W in crystalline InGaZnO₄, with Ga and Zn ordered in rows", "Core-level shifts of the host's atoms around a guest on a site of In next to Zn on a site of Ga in crystalline InGaZnO₄, with Ga and Zn ordered in rows"], "method": "Every value is calculated by DFT, and not measured, in the plane-wave PAW program VASP 6.6.1. The cell has 168 sites, on a lattice from r²SCAN in our DFT code, with one mean-value k-point, a cutoff of 410 eV, a finer grid for the density than usual and the PAW files Ga_d_GW, In_d, O, W_sv and Zn. The start is the lowest state of this charge in an earlier search of many sites, shapes and spins, in r²SCAN and HSE06. Its relaxation is in the meta-GGA r²SCAN, as a closed shell. That state's bonds, charges and core levels are used to choose at most three atoms, within 5.5 Å of the defect. On that structure, r²SCAN, the screened hybrid HSE06 and the GGA PBEsol give each one's binding energy as the difference of two total energies (ΔSCF), without and with a whole core hole. Its electron leaves the cell, the valence electrons relax, and the atoms and the other core electrons are held. The hole has no spin, and there is no spin–orbit coupling. Such an energy holds a constant of the PAW file, so only its shift is given, from a reference in the same supercell. Our own code aligns each cell with the perfect one by its far atoms' core levels, and takes out the potential of a charged defect's images, as Kumagai and Oba's point charges (Phys. Rev. B 89, 195205) in the crystal's calculated static permittivity. Bader charges are from critic2, with the smooth valence density summed in the whole density's basins, so they can differ from all-electron ones. The warm-ups start from neutral atoms' density, which in a charged cell draws a harmless warning from VASP's mixer (BRMIX).", "definitions": "A positive shift is to a higher binding energy. It's that between two peaks of one sample, with one Fermi level, in the limit of few defects. A defect that moves the Fermi level also moves all the peaks together, which isn't counted. A charged defect's own potential is counted, with no screening by free carriers or by a nearby defect of the other sign. The initial-state part is from the Kohn–Sham core level in the ground state, and the screening part is the rest, which is negative where the electrons screen the hole better than at the reference. The final state is the one that an SCF with a closed shell reached, and there are no satellites, widths or intensities. Few atoms lie beside a dilute defect, so a shift doesn't show that its peak could be seen. A small v is a vacancy.", "lab_check": "This method missed its lab check, whose mark was a mean miss of 25%. On 36 shifts of a host's atom with one or two known bonds changed, r²SCAN's mean miss was 0.63 eV, or 56% of the measured shifts' mean size (59% in HSE06 and 52% in PBEsol). Of the 34 that were measured at 0.3 eV or more, it gave 33 the right sign and 1 almost no shift, but it gave the smaller shift of Si–H in silicon the wrong sign. All are lines of O, C, Si, Ge or As, so no metal's line was checked, and none was measured at a lone defect in a bulk crystal. They are of the same bond at a surface, at an interface or in a film, where its strain, screening and charge differ. Our shift was too large in 13 of the 14 where our defect was charged (mostly O–H), and too small in 15 of the 22 where it was neutral. On 6 shifts between two forms of a guest, mostly in heavily doped or implanted samples, r²SCAN's mean miss was 2.55 eV (89%), with every sign right. Most of that miss is from two shifts in SiO₂ between forms of opposite charge, which it made about 2.5 times too large.", "known_error": "In our tests in r²SCAN, a cell about twice as large moved 35 shifts at 16 charged defects by a mean 0.02 eV (1.5% of their mean size) and at most 0.08, and 12 shifts at 6 neutral ones by a mean 0.04 eV (6%) and at most 0.15, at a deep defect in silicon. A cutoff of 600 eV with harder PAW files for the light elements moved 20 shifts by a mean 0.01 eV (0.7%). Like atoms' core levels in the perfect cells differ by up to 0.04 eV, and mostly by under 0.01, so a shift of under 0.1 eV means little. Searching 61 defects again, with three times the random moves, found a lower state at 7 of their 183 stable charges (4%).", "lines": [{"line": "W 4f", "atom": "W1", "which": "the defect's own W", "neighbours_in_r²SCAN": "6 O at 1.84 to 2.07 Å", "Bader_charge_in_r²SCAN_e": 3.05, "against": "the line of W_Ga(+3) in the same crystal", "note": "With the hole in the reference the lowest empty level lies only 0.12 eV in r²SCAN and 0.13 eV in PBEsol above the highest filled one, at this k-point, and the far atoms feel only part of the charge that they do of a hole in the perfect crystal (66% in r²SCAN and 66% in PBEsol). So some charge may have fallen towards that hole, or another final state may lie close by, and this shift is less sure.", "shift_eV": {"r²SCAN": -0.73, "HSE06": -0.7, "PBEsol": -0.74}, "agreement_between_methods": "The three methods agree on the sign. They span 0.04 eV, or 6% of their mean size.", "parts_in_r²SCAN_eV": {"initial_state": -0.54, "screening": -0.19}, "alignment_and_images_included_in_r²SCAN_eV": -0.45, "reference_sites_in_r²SCAN": [{"neighbours": "5 O at 1.79 to 2.10 Å", "Bader_charge_e": 2.94}]}, {"line": "Zn 2p", "atom": "Zn2", "which": "part of the defect itself, on no site of Zn's own or sharing one", "neighbours_in_r²SCAN": "5 O at 1.96 to 2.18 Å", "Bader_charge_in_r²SCAN_e": 1.34, "against": "the line of Zn in the perfect crystal", "shift_eV": {"r²SCAN": 0.34, "HSE06": 0.32, "PBEsol": 0.34}, "agreement_between_methods": "The three methods agree on the sign. They span 0.02 eV, or 6% of their mean size.", "parts_in_r²SCAN_eV": {"initial_state": 0.41, "screening": -0.07}, "alignment_and_images_included_in_r²SCAN_eV": 0.43, "reference_sites_in_r²SCAN": [{"neighbours": "5 O at 1.97 to 2.34 Å", "Bader_charge_e": 1.33}]}, {"line": "O 1s", "atom": "O3", "which": "the O whose bonds the defect changes most, or one of several such, which is on or near a site of its own, 1.8 Å from the nearest part of the defect", "neighbours_in_r²SCAN": "1 W at 1.84 Å, 1 Zn at 2.16 Å and 1 In at 2.30 Å", "Bader_charge_in_r²SCAN_e": -1.14, "against": "the line of O on the same kind of site in the perfect crystal", "shift_eV": {"r²SCAN": 1.23, "HSE06": 1.31, "PBEsol": 1.11}, "shift_from_the_mean_line_of_all_its_sites_eV": {"r²SCAN": 1.12, "HSE06": 1.21, "PBEsol": 0.98}, "agreement_between_methods": "The three methods agree on the sign. They span 0.20 eV, or 16% of their mean size.", "parts_in_r²SCAN_eV": {"initial_state": 1.5, "screening": -0.27}, "alignment_and_images_included_in_r²SCAN_eV": 0.44, "reference_sites_in_r²SCAN": [{"share": 0.25, "neighbours": "2 Ga at 1.88 to 2.15 Å and 2 Zn at 1.97 to 1.98 Å", "Bader_charge_e": -1.3, "shift_from_the_mean_eV": 0.07}, {"share": 0.25, "neighbours": "2 Ga at 1.89 to 1.90 Å and 2 Zn at 1.99 to 2.34 Å", "Bader_charge_e": -1.3, "shift_from_the_mean_eV": 0.27}, {"share": 0.25, "neighbours": "1 Zn at 1.98 Å and 3 In at 2.15 to 2.17 Å", "Bader_charge_e": -1.28, "shift_from_the_mean_eV": -0.24}, {"is_this_atom's": true, "share": 0.25, "neighbours": "1 Ga at 1.94 Å and 3 In at 2.21 to 2.23 Å", "Bader_charge_e": -1.3, "shift_from_the_mean_eV": -0.1}]}], "structure_in_r²SCAN": {"shape": "One W lies on a 6-fold site of In, with 6 O at 1.84 to 2.07 Å. One Zn lies on a 5-fold site of Ga, with 5 O at 1.96 to 2.18 Å. Those two atoms are 3.65 Å apart. Of the host's other atoms, these have drawn together: In–O from 3.38 to 2.40 Å. The site of In that holds W is of kind 2 of 2, which has 6 O at 2.15 to 2.21 Å in the perfect crystal.", "largest_force_eV_per_Å": 0.02, "triplet_above_the_closed_shell_at_this_structure_and_k_point_eV": 2.43, "nearest_and_most_shifted_atoms": {"columns": "atom, x, y and z (Å from the defect's middle), Bader charge (e), and initial-state shift (eV; Ga 2p, In 3d, O 1s, W 4f and Zn 2p) from its own site in the perfect crystal, or for one of the defect's own atoms from its reference", "rows": ["W1 0.787 -0.461 -1.581 +3.05 -0.54", "Zn2 -0.787 0.461 1.582 +1.34 +0.41", "O3 -0.470 0.407 -0.556 -1.14 +1.50", "O4 -0.546 -1.311 -2.607 -1.19 +1.46", "O5 0.959 -2.052 -0.550 -1.21 +1.32", "O6 -0.854 2.415 1.674 -1.29 -0.02", "O7 -2.481 -0.495 1.811 -1.28 +0.10", "O8 0.886 -0.568 1.806 -1.28 +0.14", "O9 2.327 0.383 -0.635 -1.25 +1.17", "O10 0.868 1.191 -2.725 -1.27 +1.08", "O11 2.304 -1.300 -2.714 -1.29 +0.87", "O12 -0.857 0.431 3.761 -1.30 -0.04", "Ga13 -2.460 -0.510 3.850 +1.94 +0.14", "Zn14 -0.804 2.378 3.955 +1.34 +0.14", "Zn15 0.852 -0.503 3.979 +1.34 +0.30", "Zn16 2.487 0.467 1.440 +1.34 +0.50", "In17 -0.874 -3.421 -1.349 +1.95 +1.03", "In18 -2.642 -0.551 -2.036 +1.95 +0.98"]}, "references": {"W_Ga(+3)": "One W lies on a 5-fold site of Ga, with 5 O at 1.79 to 2.10 Å."}, "primitive_cell_Å": ["6.6346 0.0248 0.0275", "-1.6479 2.8543 0.0000", "1.6985 0.9806 8.6074"], "supercell_matrix": [[-2, -3, 1], [0, 3, -1], [-1, -3, -1]], "nearest_image_Å": 13.2}, "run_times": ["r²SCAN relaxation in VASP, with core levels and a triplet's single point, 2 runs (168 atoms): 2,508 to 4,701 s each on 16 vCPUs (AMD EPYC, Intel Xeon).", "r²SCAN relaxation of the perfect cell in VASP, with core levels (168 atoms): 1,183 s on 16 vCPUs (AMD EPYC).", "r²SCAN single point in VASP, and its Bader charges in critic2, 3 runs (168 atoms): 618 to 760 s each on 16 vCPUs (AMD EPYC).", "r²SCAN single points without a core hole and with each, in VASP, from a semilocal warm-up, 4 runs (168 atoms): 1,094 to 4,020 s each on 16 vCPUs (AMD EPYC, Intel Xeon).", "HSE06 single point without a core hole, in VASP, from a semilocal warm-up, 3 runs (168 atoms): 2,840 to 3,777 s each on 16 vCPUs (AMD EPYC).", "HSE06 single point with a core hole, in VASP, from a semilocal warm-up, 9 runs (168 atoms): 2,747 to 4,525 s each on 16 vCPUs (AMD EPYC, Intel Xeon).", "PBEsol single points without a core hole and with each, in VASP, from a semilocal warm-up, 4 runs (168 atoms): 739 to 3,202 s each on 16 vCPUs (AMD EPYC, Intel Xeon).", "PBEsol single point without a core hole, in VASP, from a semilocal warm-up (168 atoms): 293 s on 16 vCPUs (AMD EPYC)."]}